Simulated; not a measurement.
{"formula": "ZrTi5C3", "space_group": "C2/m", "property": "electric field gradients and quadrupole couplings", "method": {"name": "r²SCAN", "program": "dft", "known_error": "In our tests on 74 crystals, 83 quadrupole couplings of various elements lay typically 10% from the measured ones, and within 25% four times in five, though small ones can be far off."}, "notes": ["The gradients are for atoms at rest. Vzz is the tensor's principal value of largest size. A coupling is the size of eQVzz/h, for the isotope's tabulated quadrupole moment Q (Stone, IAEA, INDC(NDS)-0833, 2021). A site's number counts its element's sites in the structure's order."], "caution": "Some of these results are doubtful; see the notes after them.", "structure": {"cell": {"a": 9.764, "b": 7.067, "c": 8.028, "beta": 115.85}, "sites": [["Zr", "4i", 0.105, 0, 0.3057], ["Ti", "4g", 0, 0.3004, 0], ["Ti", "4i", 0.2354, 0, 0.0311], ["Ti", "4i", 0.431, 0, 0.6335], ["Ti", "8j", 0.1652, 0.2004, 0.6723], ["C", "2a", 0, 0, 0], ["C", "2c", 0, 0, 0.5], ["C", "4i", 0.3339, 0, 0.8338], ["C", "4i", 0.344, 0, 0.3319]], "relaxed_in": "r²SCAN", "starting_structure": "a calculated one from the Alexandria database"}, "values": {"sites": {"Zr": {"Vzz_1e21_V_per_m2": 17.6, "asymmetry": 0.76, "isotope": "91Zr", "quadrupole_coupling_size_MHz": 75.0, "highest_NQR_line_MHz": 20.6}, "Ti1": {"Vzz_1e21_V_per_m2": 7.99, "asymmetry": 0.84, "Vzz_axis": "at 90° to its shortest bond (to C)", "isotope": "49Ti", "quadrupole_coupling_size_MHz": 47.7, "highest_NQR_line_MHz": 9.44}, "Ti2": {"Vzz_1e21_V_per_m2": 6.36, "asymmetry": 0.82, "Vzz_axis": "along b", "isotope": "49Ti", "quadrupole_coupling_size_MHz": 38.0, "highest_NQR_line_MHz": 7.56}, "Ti3": {"Vzz_1e21_V_per_m2": 7.01, "asymmetry": 0.67, "Vzz_axis": "along b", "isotope": "49Ti", "quadrupole_coupling_size_MHz": 41.9, "highest_NQR_line_MHz": 8.55}, "Ti4": {"Vzz_1e21_V_per_m2": 7.78, "asymmetry": 0.95, "Vzz_axis": "at 90° to its shortest bond (to C)", "isotope": "49Ti", "quadrupole_coupling_size_MHz": 46.5, "highest_NQR_line_MHz": 8.99}, "C1": {"Vzz_1e21_V_per_m2": 0.78, "asymmetry": 0.23}, "C2": {"Vzz_1e21_V_per_m2": 0.85, "asymmetry": 0.18}, "C3": {"Vzz_1e21_V_per_m2": -0.76, "asymmetry": 0.09}, "C4": {"Vzz_1e21_V_per_m2": 0.64, "asymmetry": 0.15}}}, "ground_state": {"method": "r²SCAN", "program": "dft", "energy_above_hull_meV_per_atom": 71, "magnetic_order": "none"}, "notes_on_the_results": {"notes": ["At Zr, C1, C2, C3 and C4, a coarser mesh of k-points may change the gradient by up to a quarter, or by 0.04 × 10²¹ V/m² where it is small.", "Where the asymmetry is near 1, Vzz's sign and axis say little."]}, "run_times": {"this_property": ["r²SCAN single point with electric field gradients, 2 runs (18 atoms): 25 s (384 k-points) and 39 s (847 k-points) on 16 vCPUs (AMD EPYC)."]}}